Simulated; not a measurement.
{"formula": "TaW3", "space_group": "Fm-3m", "property": "orbital make-up of the electronic states", "method": {"name": "r²SCAN, with Löwdin's projections of the states", "program": "our DFT code", "known_error": "In our tests on 61 crystals, our DFT code and VASP agreed within 0.05 eV on a centre and 1 point on a share nine times in ten, but another choice of orbitals often changes a share by 10 to 60% of itself, and typically moves a centre by 0.1 eV, or by 0.3 for an early metal's d and 0.7 for a metal's p."}, "notes": ["Our DFT code projects the states on free atoms' orbitals, made orthogonal by Löwdin's method, and our own script averages over energy, so counts and shares are approximate.", "A shell's centre is the mean energy of the middle 80% of its filled states, over all its element's atoms, and its marks are the means around their 10% and 90% points. Its count includes its share of the bonds, so a formally empty shell has one too.", "Energies are from the Fermi level, and states are counted down to −17 eV. A shell may have gaps between its marks, so its centre is a mean and needn't be a level. Weight in a distant band can pull a mark far out, and the centre too.", "Densities of states are of both spins, and are converged to about 5%, except beside narrow peaks and in dips. Those at the Fermi level are averaged over about 0.1 eV, so beside a steep edge they take in its tail.", "The rest of the states lies in shells that aren't named, such as most elements' outer s, or in no orbital, as between the atoms. Most metals' empty p shells aren't projected on, so their neighbours' counts and shares take in part of that weight.", "These states are calculated without spin–orbit coupling, which would split Ta 5d and W 5d."], "structure": {"cell": {"a": 6.39}, "sites": [["Ta", "4a", 0, 0, 0], ["W", "4b", 0.5, 0.5, 0.5], ["W", "8c", 0.25, 0.25, 0.25]], "relaxed_in": "r²SCAN", "starting_structure": "a calculated one from the Open Quantum Materials Database"}, "values": {"filled_shells": {"Ta 5d": {"electrons_per_atom": 4.0, "centre_eV": -2.5, "lower_mark_eV": -4.9, "upper_mark_eV": -0.8}, "W 5d": {"electrons_per_atom": 4.9, "centre_eV": -2.61, "lower_mark_eV": -4.8, "upper_mark_eV": -0.9}}, "states_at_the_fermi_level_per_eV_per_atom": 0.4, "mean_states_per_eV_per_atom_in_ranges_from_the_fermi_level": {"−1.5 to 0 eV": 0.95, "−0.3 to 0 eV": 0.4, "0 to 0.3 eV": 0.32, "0 to 1.5 eV": 0.42}, "shares_at_the_fermi_level_percent": {"W 5d": 63, "Ta 5d": 15, "the rest": 22}, "states_at_the_fermi_level_per_eV_per_atom_of_its_element": {"Ta 5d": 0.24, "W 5d": 0.33}}, "ground_state": {"method": "r²SCAN", "program": "our DFT code", "energy_above_hull_meV_per_atom": 6, "magnetic_order": "none"}, "notes_on_the_results": {"notes": ["Within 1.5 eV of the Fermi level the density of states, per eV and atom and averaged over about 0.1 eV, is highest (1.50) at −1.20 eV. It stays above half of that from −2.98 to −0.53 eV, which reaches beyond those 1.5 eV. Within 1.5 eV of the Fermi level it is lowest (0.25) at +0.35 eV."]}, "run_times": {"this_property": ["Our DFT code, r²SCAN single point with density of states (4 atoms, 10×10×10 k-mesh, 18×18×18 k-mesh for the density of states): 11 s on 4 vCPUs (AMD EPYC)."]}}